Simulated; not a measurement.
{"material": "amorphous SiO₂/largely crystalline HfO₂ with an oxide layer of 75% Ge and 25% Y", "family": "dipole layers between amorphous silica and largely crystalline hafnia", "design": {"dopant": "Ge", "codopant": "Y", "share": 25}, "added_cations_1e14_per_cm2": {"Ge": 5.44, "Y": 1.81}, "method": "Learned potentials made this structure. NEP89 quenched the two films, and PET-MAD relaxed them, and then, with every mass set to 25 u, melted the middle of the stack at 5000 K, held it at 3200 K for 4.5 ps, cooled it to 1400 K in 9 ps and then to 100 K, and relaxed it. r²SCAN at 500 eV (PAW, Γ point, dipole correction) then relaxed it for up to 12 steps, towards 0.12 eV/Å. Atoms tagged 0 stayed where the potentials put them, and those tagged 2 moved as one body. The undoped stacks' and crystalline oxides' values were calculated beforehand in the DFT code, with the same PAW files. A threshold shift is the vacuum step of a blank, which is the same stack with a layer of HfO₂, less this stack's.", "check_against_measurements": "This method missed its check: for six elements, differences between mean shifts were 0.32 V off, where 0.25 was allowed and predicting no change gives 0.44. That supports a large change's direction, and not its size. The other quantities are unchecked. No measured shift was compared for Ge. Measured with Y alone, in other stacks: −0.14 V for 0.1 nm of its oxide, and −0.22 V for 0.7 nm (Zheng et al., IEEE Transactions on Electron Devices, 2022).", "limits": "There is no silicon channel, gate metal or fixed charge, and the layer was put at the interface by hand. The potentials have no explicit long-range electrostatics. PET-MAD's energies favour large dipoles more than r²SCAN's do, so it probably exaggerates differences between layers. The slab's free faces can set its gap. The melt's height is fixed by an assumed volume for each oxide, which the added thickness mostly repeats.", "note": "This is one small glass. Its step scatters from glass to glass by 0.6 to 1.2 V, depending on the layer, so only the mean of many is a prediction. A state's shares are as the DFT code divides it among the atoms, and another division would give other shares.", "zero_of_the_shifts": "The blank only adds HfO₂ to HfO₂, which should shift nothing, yet its vacuum step lies 0.26 ± 0.05 V from that of the stack with no layer, for an unknown cause. So the zero of these shifts is unsure by about that much, and those from the blank were mostly more negative than the measured ones. This layer's mean shift is negative from the blank and positive from the stack with no layer, so the calculation doesn't show which way it moves a threshold.", "threshold_shift_of_all_cells_V": {"mean": -0.084, "standard_error": 0.071, "cells": 126, "mean_from_the_stack_with_no_layer": 0.177}, "r2SCAN": {"vacuum_step_hafnia_less_silica_eV": -1.438, "slab_gap_eV": 4.184, "highest_filled_state_shares": {"O": 0.95, "Si": 0.0, "Hf": 0.01, "Ge": 0.02, "Y": 0.02}, "lowest_empty_state_shares": {"O": 0.55, "Si": 0.0, "Hf": 0.15, "Ge": 0.28, "Y": 0.02}, "threshold_shift_V": -0.111, "largest_force_left_eV_per_angstrom": 0.075, "dopants": {"Ge": {"effective_coordination_number": 4.1, "oxygen_bond_angstrom": 1.767, "share_of_its_oxygens_on_Si": 0.16, "share_of_its_oxygens_on_Hf": 0.53}, "Y": {"effective_coordination_number": 5.04, "oxygen_bond_angstrom": 2.253, "share_of_its_oxygens_on_Si": 0.0, "share_of_its_oxygens_on_Hf": 0.78}}, "Si_O_Si_bridges": 45, "oxygens_on_one_Si": 6, "O_O_bonds": 0}, "structure_from_the_learned_potentials": {"cell_angstrom": [10.5, 10.5, 29.0], "elements": "O O Si O O O O O O O Si O O O Si Si O O Si Si O O Si Si O O Si O Si Si O Si Si Si Si Si O Si Si O Si O Si O O O O O Si O O O O O O Si O O O O O O O Si O O Si O O O O O Hf O O Hf O O O O O Hf Hf Hf O Hf O O O O Hf O O O Hf O O Hf Hf O O O O O O O Hf O O O Hf Hf Hf O O O O O O O O Hf O O O Hf Hf Hf O Hf O Hf O O Hf O O O O Hf Hf Hf O O O O Ge O Y O O O O O O Ge O Ge O O Ge O O O Y Ge Ge", "tags": "01011101001011010000100101111100011100000000010100001111011111011111100021121221221111222221221111221121121221112112212122112112122221121122122111111111111111111111111", "positions_angstrom": [[8.918, 8.432, 8.309], [3.488, 0.21, 12.119], [9.775, 1.052, 7.075], [8.081, 10.305, 10.021], [9.523, 8.226, 10.966], [5.764, 0.663, 10.999], [4.837, 8.443, 7.907], [10.065, 6.334, 12.823], [6.283, 1.078, 8.523], [0.777, 1.049, 6.488], [6.532, 7.966, 12.053], [5.702, 6.305, 5.478], [1.182, 10.353, 10.472], [4.787, 6.481, 9.855], [7.134, 6.383, 6.351], [2.566, 9.784, 11.101], [3.78, 4.45, 5.224], [2.109, 9.531, 5.363], [1.842, 8.138, 6.204], [5.511, 2.351, 7.877], [7.852, 7.87, 13.003], [2.535, 3.349, 7.177], [4.111, 5.93, 5.874], [8.02, 3.906, 10.327], [6.579, 3.515, 7.654], [0.848, 1.031, 13.422], [0.561, 1.203, 9.838], [4.538, 4.312, 11.521], [9.443, 7.82, 12.564], [8.421, 8.724, 9.862], [4.159, 5.885, 7.498], [8.142, 3.76, 7.376], [2.794, 3.078, 8.746], [0.81, 2.32, 12.491], [2.934, 4.129, 11.596], [9.568, 4.789, 12.796], [8.94, 2.442, 6.776], [2.239, 0.499, 6.061], [9.228, 8.556, 6.718], [8.087, 7.658, 5.949], [5.133, 6.892, 8.341], [8.111, 5.044, 6.351], [3.501, 2.99, 5.913], [4.367, 2.756, 8.946], [4.866, 2.257, 6.403], [10.494, 2.05, 11.088], [2.849, 6.98, 5.555], [6.766, 4.882, 10.453], [3.508, 9.333, 8.236], [3.264, 0.193, 7.342], [6.653, 6.576, 7.893], [2.259, 8.384, 7.773], [7.021, 8.072, 10.476], [2.595, 5.091, 12.933], [1.377, 4.934, 15.63], [5.099, 0.221, 12.378], [0.204, 7.961, 6.261], [2.498, 4.216, 9.967], [7.611, 2.359, 10.506], [5.715, 6.586, 12.227], [5.644, 9.196, 12.651], [2.333, 2.702, 12.046], [8.663, 4.085, 8.887], [6.971, 0.97, 10.005], [3.524, 9.488, 9.834], [9.149, 4.454, 11.298], [5.435, 5.546, 11.018], [1.822, 1.873, 9.113], [8.248, 4.635, 13.712], [9.102, 10.183, 6.466], [2.8, 1.732, 5.13], [9.939, 0.973, 8.695], [10.301, 7.933, 23.443], [5.009, 2.48, 19.808], [8.495, 2.611, 20.367], [6.801, 2.685, 23.445], [3.303, 10.11, 18.153], [1.554, 3.979, 23.817], [3.301, 1.21, 22.056], [0.199, 9.89, 18.113], [10.299, 9.185, 21.859], [3.301, 2.684, 23.443], [5.123, 0.964, 18.456], [10.316, 8.741, 19.657], [6.716, 4.906, 18.215], [8.423, 6.199, 18.313], [8.551, 1.54, 23.87], [3.301, 6.461, 22.058], [6.802, 6.46, 22.057], [8.55, 9.228, 23.817], [8.551, 5.348, 22.345], [1.609, 10.306, 20.225], [10.302, 6.463, 22.054], [1.55, 1.538, 23.868], [1.432, 0.932, 18.518], [6.615, 3.283, 15.439], [2.979, 7.55, 17.851], [10.316, 3.586, 19.839], [3.301, 7.934, 23.445], [5.051, 1.538, 23.869], [5.034, 10.272, 20.171], [8.481, 7.787, 19.85], [10.3, 1.211, 22.057], [8.529, 10.322, 20.054], [1.584, 7.691, 19.968], [5.052, 6.788, 23.869], [3.261, 8.928, 16.353], [6.8, 9.184, 21.861], [10.3, 3.935, 21.863], [6.532, 9.989, 18.036], [6.693, 8.76, 19.636], [1.394, 9.622, 13.791], [6.802, 7.933, 23.444], [10.106, 8.883, 13.562], [0.154, 4.524, 17.991], [5.047, 3.979, 23.818], [8.548, 3.98, 23.819], [3.329, 2.078, 17.949], [6.801, 1.211, 22.058], [4.981, 7.711, 19.613], [8.553, 6.788, 23.87], [5.051, 0.098, 22.344], [10.014, 1.883, 18.537], [1.471, 5.045, 20.207], [3.301, 3.934, 21.859], [3.351, 3.691, 19.736], [6.679, 3.736, 19.784], [1.55, 0.098, 22.342], [5.015, 4.936, 20.277], [5.051, 5.348, 22.345], [5.05, 9.228, 23.818], [8.55, 0.099, 22.344], [6.801, 3.933, 21.861], [3.192, 4.942, 18.21], [3.313, 8.814, 19.766], [1.549, 9.229, 23.815], [1.59, 2.518, 19.854], [8.665, 5.053, 20.043], [3.301, 9.183, 21.86], [10.301, 2.684, 23.445], [1.557, 6.202, 18.511], [1.55, 5.349, 22.345], [1.55, 6.788, 23.87], [6.989, 7.516, 17.857], [4.953, 1.283, 16.311], [0.155, 3.643, 13.207], [8.465, 1.322, 19.157], [4.094, 5.707, 15.533], [7.076, 8.937, 16.116], [3.345, 3.065, 14.851], [2.075, 8.696, 12.171], [8.317, 5.74, 16.281], [7.02, 1.99, 18.414], [10.28, 7.139, 18.196], [5.447, 1.258, 13.563], [6.247, 1.593, 15.096], [5.077, 8.32, 16.031], [3.131, 1.86, 16.077], [7.426, 0.38, 15.359], [2.686, 0.229, 15.478], [2.923, 4.798, 14.675], [9.378, 3.168, 15.877], [1.316, 2.16, 16.6], [1.984, 8.259, 15.102], [4.951, 6.237, 17.491], [8.079, 4.26, 15.398], [0.44, 3.678, 16.41]]}, "structure_after_r2SCAN": {"cell_angstrom": [10.5, 10.5, 29.0], "elements": "O O Si O O O O O O O Si O O O Si Si O O Si Si O O Si Si O O Si O Si Si O Si Si Si Si Si O Si Si O Si O Si O O O O O Si O O O O O O Si O O O O O O O Si O O Si O O O O O Hf O O Hf O O O O O Hf Hf Hf O Hf O O O O Hf O O O Hf O O Hf Hf O O O O O O O Hf O O O Hf Hf Hf O O O O O O O O Hf O O O Hf Hf Hf O Hf O Hf O O Hf O O O O Hf Hf Hf O O O O Ge O Y O O O O O O Ge O Ge O O Ge O O O Y Ge Ge", "tags": "01011101001011010000100101111100011100000000010100001111011111011111100021121221221111222221221111221121121221112112212122112112122221121122122111111111111111111111111", "positions_angstrom": [[8.918, 8.432, 8.309], [3.423, 0.136, 12.082], [9.775, 1.052, 7.075], [8.072, 10.281, 10.025], [9.465, 8.154, 10.961], [5.721, 0.617, 10.931], [4.837, 8.443, 7.907], [9.988, 6.28, 12.855], [6.283, 1.078, 8.523], [0.777, 1.049, 6.488], [6.474, 7.919, 12.016], [5.702, 6.305, 5.478], [1.154, 10.302, 10.415], [4.801, 6.441, 9.846], [7.134, 6.383, 6.351], [2.518, 9.716, 11.055], [3.78, 4.45, 5.224], [2.109, 9.531, 5.363], [1.842, 8.138, 6.204], [5.511, 2.351, 7.877], [7.774, 7.809, 13.006], [2.535, 3.349, 7.177], [4.111, 5.93, 5.874], [8.045, 3.884, 10.331], [6.579, 3.515, 7.654], [0.844, 0.968, 13.382], [0.572, 1.183, 9.817], [4.508, 4.266, 11.487], [9.372, 7.758, 12.555], [8.394, 8.699, 9.853], [4.159, 5.885, 7.498], [8.142, 3.76, 7.376], [2.794, 3.078, 8.746], [0.813, 2.256, 12.457], [2.902, 4.08, 11.54], [9.57, 4.719, 12.727], [8.94, 2.442, 6.776], [2.239, 0.499, 6.061], [9.228, 8.556, 6.718], [8.087, 7.658, 5.949], [5.133, 6.892, 8.341], [8.111, 5.044, 6.351], [3.501, 2.99, 5.913], [4.367, 2.756, 8.946], [4.866, 2.257, 6.403], [10.48, 1.999, 11.071], [2.849, 6.98, 5.555], [6.799, 4.862, 10.527], [3.508, 9.333, 8.236], [3.264, 0.193, 7.342], [6.653, 6.576, 7.893], [2.259, 8.384, 7.773], [6.984, 8.05, 10.455], [2.507, 5.019, 12.857], [1.287, 4.703, 15.585], [5.036, 0.158, 12.289], [0.204, 7.961, 6.261], [2.466, 4.218, 9.933], [7.611, 2.339, 10.519], [5.658, 6.547, 12.224], [5.585, 9.146, 12.588], [2.326, 2.636, 11.976], [8.663, 4.085, 8.887], [6.968, 0.954, 10.0], [3.523, 9.451, 9.828], [9.262, 4.432, 11.199], [5.423, 5.496, 11.014], [1.844, 1.854, 9.116], [8.176, 4.452, 13.499], [9.102, 10.183, 6.466], [2.8, 1.732, 5.13], [9.939, 0.973, 8.695], [10.173, 7.428, 23.148], [4.906, 2.022, 19.561], [8.372, 2.12, 20.095], [6.672, 2.18, 23.15], [3.2, 9.698, 17.891], [1.425, 3.474, 23.522], [3.172, 0.705, 21.761], [0.11, 9.429, 17.803], [10.171, 8.68, 21.564], [3.172, 2.179, 23.148], [5.006, 0.532, 18.21], [10.235, 8.281, 19.363], [6.643, 4.502, 17.946], [8.329, 5.792, 18.085], [8.423, 1.035, 23.575], [3.172, 5.956, 21.763], [6.674, 5.955, 21.762], [8.421, 8.724, 23.522], [8.423, 4.843, 22.05], [1.466, 9.82, 19.924], [10.173, 5.958, 21.759], [1.421, 1.033, 23.573], [1.304, 0.486, 18.229], [6.548, 3.046, 15.257], [2.869, 7.142, 17.585], [10.184, 3.102, 19.557], [3.173, 7.429, 23.15], [4.922, 1.033, 23.574], [4.914, 9.798, 19.896], [8.375, 7.335, 19.592], [10.172, 0.706, 21.762], [8.401, 9.863, 19.752], [1.488, 7.209, 19.69], [4.923, 6.283, 23.574], [3.19, 8.525, 16.107], [6.672, 8.679, 21.566], [10.172, 3.43, 21.568], [6.442, 9.601, 17.77], [6.596, 8.335, 19.337], [1.335, 9.514, 13.711], [6.674, 7.428, 23.149], [10.011, 8.852, 13.522], [-0.026, 4.098, 17.75], [4.918, 3.474, 23.523], [8.419, 3.475, 23.524], [3.197, 1.673, 17.745], [6.673, 0.706, 21.763], [4.878, 7.268, 19.302], [8.425, 6.283, 23.575], [4.922, -0.407, 22.05], [9.878, 1.416, 18.232], [1.349, 4.563, 19.907], [3.172, 3.429, 21.564], [3.221, 3.218, 19.44], [6.576, 3.287, 19.492], [1.421, -0.406, 22.047], [4.896, 4.475, 19.968], [4.922, 4.844, 22.05], [4.922, 8.723, 23.523], [8.421, -0.406, 22.049], [6.672, 3.428, 21.566], [3.097, 4.501, 17.944], [3.192, 8.353, 19.471], [1.42, 8.724, 23.52], [1.442, 2.034, 19.588], [8.539, 4.579, 19.786], [3.173, 8.678, 21.565], [10.173, 2.179, 23.15], [1.452, 5.743, 18.207], [1.422, 4.844, 22.05], [1.421, 6.283, 23.575], [6.903, 7.132, 17.577], [4.867, 1.063, 16.124], [0.161, 3.587, 13.18], [8.328, 0.864, 18.852], [3.984, 5.521, 15.383], [7.02, 8.574, 15.804], [3.222, 2.869, 14.72], [2.011, 8.6, 12.082], [8.298, 5.439, 16.054], [6.901, 1.582, 18.119], [10.186, 6.712, 17.937], [5.386, 1.2, 13.45], [6.21, 1.35, 14.976], [5.019, 8.034, 15.747], [3.046, 1.583, 15.872], [7.326, 0.082, 15.188], [2.649, -0.076, 15.3], [2.806, 4.607, 14.569], [9.288, 2.839, 15.559], [1.22, 1.841, 16.359], [1.842, 7.996, 14.88], [4.886, 5.852, 17.342], [8.012, 3.99, 15.163], [0.326, 3.336, 16.155]]}, "run_times": ["melt and quench of 2 cells with the learned potential PET-MAD, 64 runs (167 atoms): 2,322 to 6,673 s each on 4 vCPUs (AMD EPYC, Intel Xeon).", "r²SCAN relaxation, 127 runs (167 atoms): 107 to 737 s each on 16 vCPUs (AMD EPYC, Intel Xeon).", "HSE06 single point, 4 runs (167 atoms): 471 to 529 s each on 16 vCPUs (AMD EPYC)."]}